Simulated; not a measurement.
{"formula": "Sr2Mg5Al5", "space_group": "Pmmm", "property": "optical response and colour of a metal", "method": {"name": "r²SCAN", "program": "dft", "known_error": "In our tests on 21 metals, its reflectance near 633 nm missed the measured one by 4 percentage points in the median, but by 19 to 28 in copper, TiN and AuAl₂, and in an earlier test by 38 in VN."}, "notes": ["The spectrum is that of independent particles, without local fields or spin–orbit coupling. The free electrons' damping isn't calculated, but taken as 0.1 eV. The transitions between bands are smeared by 0.1 eV, and their lifetimes, which would smooth peaks and dips, are left out.", "A reflectance is a flat surface's at normal incidence, and the colour is that of its mirror reflection in daylight. They and ε are means over polarisations. The film is free-standing and has that mean ε, and the sunlight is AM1.5G. The sphere is far smaller than the wavelength, and a value for a range is a mean over photon energy.", "The lowest plasmon is taken as the first energy at which ε₁ rises through zero with an ε₂ under 2, or under 5 if that zero is sharp. The strongest peak of energy loss can lie far higher. Over 8 eV ε₁ often grazes zero, so the plasmon can be many eV wide, and another zero could have counted. Its energy hasn't been tested against measurement."], "values": {"unscreened_plasma_energy_of_free_electrons_eV": 5.0, "least_unscreened_plasma_energy_over_polarisations_eV": 4.1, "polarisation_of_plasmon_and_onset": "along b", "lowest_plasmon_eV": 11.76, "interband_onset_eV": null, "reflectance_percent": {"450 nm": 68, "550 nm": 66, "633 nm": 66, "650 nm": 67}, "permittivity_at_633_nm": {"ε1": -10, "ε2": 25}, "interband_ε2": {"0.5 eV": 64, "0.75 eV": 48, "1 eV": 34, "1.25 eV": 27, "1.5 eV": 27, "2 eV": 24, "3 eV": 12, "5 eV": 2.2}, "plasmonic_quality_−ε1/ε2_at_633_nm": 0.41, "colour_CIELAB": {"L*": 85, "a*": 0, "b*": -2, "C*": 2}, "sunlight_absorbed_by_an_opaque_piece_percent": 31, "daylight_through_a_10_nm_film_percent": 18, "width_of_hyperbolic_range_eV": 0.0, "absorption_of_a_small_sphere_in_water_um2_per_um3": {"400 to 700 nm": 12, "700 to 1350 nm": 4.5}, "mean_interband_ε2_from_800_to_2500_nm": 38}, "structure": {"cell": {"a": 4.679, "b": 5.873, "c": 10.248}, "sites": [["Sr", "1a", 0, 0, 0], ["Sr", "1g", 0, 0.5, 0.5], ["Mg", "1d", 0.5, 0, 0.5], ["Mg", "2q", 0, 0, 0.3251], ["Mg", "2r", 0, 0.5, 0.1651], ["Al", "1f", 0.5, 0.5, 0], ["Al", "4v", 0.5, 0.2484, 0.242]], "relaxed_in": "r²SCAN", "starting_structure": "a calculated one from the Alexandria database"}, "ground_state": {"method": "r²SCAN", "program": "dft", "energy_above_hull_meV_per_atom": 52, "magnetic_order": "none"}, "notes_on_the_results": {"notes": ["The free electrons' plasma energy is 5.00 eV (5.2 along a, 5.5 along b and 4.1 along c). The plasmon is given for light polarised along b, where the crystal conducts best. With the transitions between bands, the lowest plasmon lies at 11.76 eV, where that polarisation's ε₁ rises through zero and ε₂, with the free electrons' part, is 0.09.", "For light polarised along b, the ε₂ of the transitions between bands is already over 1 at 0.3 eV, the lowest energy that is looked at, so no onset is given. A clear window, in which it stays under 1 just above the plasmon, is looked for only where the plasmon lies under 5 eV.", "At 633 nm, depending on the polarisation, it reflects 65% along a, 70% along b and 64% along c, a contrast of 6 points.", "The absorption of a small sphere of it in water has no strong, clear peak between 0.5 and 5 eV, but rises to 184 μm² per μm³ by 5 eV. The sphere's plasmon needs ε₁ near −3.5 and a small ε₂.", "From 1.47 eV to 1.80 eV, ε₁ is negative for one polarisation and positive for another. But to count as hyperbolic it has to be larger in size than ε₂ in both, and no such range is 0.05 eV wide. Within that stretch it comes nearest at 1.64 eV, where ε is −8.2 + 28i along a, −11 + 34i along b and 3.5 + 28i along c."]}, "run_times": {"this_property": ["r²SCAN single point with independent-particle optics (12 atoms, 210 k-points, 105-point k-mesh for the optics, 133 bands, k·p interpolation between the k-points): 2.2 min on 4 vCPUs (Intel Xeon)."]}}